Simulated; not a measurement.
{"material": "Si₀.₅₉₃₇₅Ge₀.₄₀₆₂₅/Si₀.₇₅Ge₀.₂₅ on Si₀.₇₅Ge₀.₂₅(001)", "family": "junctions of silicon, germanium and tin", "design": {"substrate": "Si0.75Ge0.25", "face": "001", "first": "Si0.59375Ge0.40625", "second": "Si0.75Ge0.25"}, "junction": "Si₀.₅₉₃₇₅Ge₀.₄₀₆₂₅/Si₀.₇₅Ge₀.₂₅ on Si₀.₇₅Ge₀.₂₅(001)", "substrate": "Si0.75Ge0.25", "face": "001", "method": "VASP. Each layer is strained to the substrate's lattice and relaxed in r²SCAN+rVV10. Its band edges are HSE06's, plus the shift that spin–orbit coupling gives the valence edge in r²SCAN. A superlattice of the two, relaxed in r²SCAN, lines them up. An alloy's conduction edge is the centre of its lowest unfolded valley. Its valence edge comes from the centre of its cell's three top levels, split again by the standard three-band formula, with its parents' calculated splitting under this strain and the cell's own strength of spin–orbit coupling.", "check_against_measurements": {"summary": "Against 19 measured junctions on (001), the barrier for holes missed by 0.10 eV on average, which passed narrowly. Most were measured by only one laboratory each, 17 have pure silicon as one side, and only three differ in tin, by up to 10%. The four barriers for electrons all join silicon to alloys with at most 35% germanium, so those in germanium-rich or tin alloys are unchecked, as are junctions of germanium with its tin alloys, the (110) face and the gaps.", "properties": {"barrier for holes": {"bar": "met", "least_change_taken_as_resolved": "0.2 eV"}, "barrier for electrons": {"bar": "missed, with only four measured junctions against the six needed, though those were 0.05 eV off on average", "least_change_taken_as_resolved": "0.2 eV"}}}, "limits": "The atoms are at rest and the interfaces abrupt. Each layer is taken as coherent and uniform, whether or not it could be grown so. This method's gaps are mostly too small, by up to about 0.3 eV in cubic III–V compounds, 0.5 in cubic II–VI ones and 0.9 in ZnO, so it can close a narrow gap that is really open. Against the centre of the top levels in cells of 256 atoms, in r²SCAN without spin–orbit coupling, an alloy's valence edge was mostly within 0.04 eV, but up to 0.12 too low in alloys of very unlike anions, whose highest, partly localised level lay up to 0.18 above it. The small cell also mixes the valleys, so the conduction edge can lie 0.3 eV above the cell's lowest level, and is then uncertain by about 0.1.", "definition": "A barrier is the step in energy that a carrier meets in passing from the first layer into the second, as the mean of the superlattice's two interfaces. For electrons it is the second layer's conduction edge less the first's, and for holes the first layer's valence edge less the second's.", "barriers_eV": {"HSE06": {"electrons": -0.094, "holes": 0.149}, "HSE06 with spin–orbit coupling": {"electrons": -0.094, "holes": 0.162}}, "alignment_as_calculated": "of type II, with electrons in the second layer and holes in the first, whose edges lie 0.86 eV apart, though its smaller barrier is near enough to zero for the method's error to change the type", "first_layer": {"material": "Si0.59375Ge0.40625", "cell": "one special quasirandom structure of 32 atoms", "unstrained_a_by_Vegards_law_A": 5.521, "mean_strain_in_plane_percent": -0.63, "strain_along_growth_axis_percent": 0.23, "mean_tensile_stress_in_plane_GPa": -0.8, "mean_bond_lengths_A": {"Ge–Ge": 2.426, "Si–Ge": 2.39, "Si–Si": 2.352}, "band_gap_eV": {"HSE06": 1.004, "HSE06 with spin–orbit coupling": 0.951}, "HSE06_valleys_above_conduction_edge_eV": {"Δ": [0.0, 0.0, 0.05], "X": [0.12, 0.12, 0.15], "L": [0.61, 0.6, 0.62, 0.6], "Γ": [1.83]}, "splitting_of_top_two_valence_bands_from_its_parents_under_this_strain_eV": 0.048, "small_cells_own_highest_level_above_the_valence_edge_eV": 0.005, "structure_before_relaxing": {"cell_A": [[7.758, 0.0, 0.0], [0.0, 7.758, 0.0], [0.0, 0.0, 11.108]], "symbols": ["Ge", "Si", "Si", "Si", "Ge", "Ge", "Si", "Si", "Ge", "Si", "Si", "Si", "Si", "Si", "Si", "Ge", "Ge", "Si", "Ge", "Si", "Si", "Ge", "Ge", "Ge", "Si", "Si", "Si", "Ge", "Si", "Ge", "Ge", "Si"], "positions_A": [[0.0, 0.0, 0.694], [1.94, 0.0, 2.083], [1.94, 1.94, 3.471], [0.0, 1.94, 4.86], [0.0, 0.0, 6.248], [1.94, 0.0, 7.637], [1.94, 1.94, 9.025], [0.0, 1.94, 10.414], [0.0, 3.879, 0.694], [1.94, 3.879, 2.083], [1.94, 5.819, 3.471], [0.0, 5.819, 4.86], [0.0, 3.879, 6.248], [1.94, 3.879, 7.637], [1.94, 5.819, 9.025], [0.0, 5.819, 10.414], [3.879, 0.0, 0.694], [5.819, 0.0, 2.083], [5.819, 1.94, 3.471], [3.879, 1.94, 4.86], [3.879, 0.0, 6.248], [5.819, 0.0, 7.637], [5.819, 1.94, 9.025], [3.879, 1.94, 10.414], [3.879, 3.879, 0.694], [5.819, 3.879, 2.083], [5.819, 5.819, 3.471], [3.879, 5.819, 4.86], [3.879, 3.879, 6.248], [5.819, 3.879, 7.637], [5.819, 5.819, 9.025], [3.879, 5.819, 10.414]]}, "structure_after_relaxing": {"cell_A": [[7.758, 0.0, 0.0], [0.0, 7.758, 0.0], [0.0, 0.0, 11.068]], "symbols": ["Ge", "Si", "Si", "Si", "Ge", "Ge", "Si", "Si", "Ge", "Si", "Si", "Si", "Si", "Si", "Si", "Ge", "Ge", "Si", "Ge", "Si", "Si", "Ge", "Ge", "Ge", "Si", "Si", "Si", "Ge", "Si", "Ge", "Ge", "Si"], "positions_A": [[0.015, 0.026, 0.717], [1.936, 0.003, 2.131], [1.95, 1.948, 3.464], [0.032, 1.971, 4.826], [0.014, -0.007, 6.171], [1.965, -0.0, 7.629], [1.919, 1.971, 8.988], [0.029, 1.945, 10.372], [0.01, 3.854, 0.723], [1.964, 3.878, 2.105], [1.92, 5.812, 3.443], [0.009, 5.786, 4.804], [0.038, 3.886, 6.194], [1.937, 3.878, 7.6], [1.971, 5.786, 8.982], [0.033, 5.814, 10.364], [3.865, -0.031, 0.724], [5.823, -0.02, 2.1], [5.808, 1.951, 3.471], [3.846, 1.944, 4.853], [3.865, 0.025, 6.196], [5.793, 0.004, 7.576], [5.841, 1.948, 9.009], [3.848, 1.973, 10.4], [3.868, 3.907, 0.729], [5.795, 3.9, 2.075], [5.84, 5.808, 3.448], [3.872, 5.816, 4.832], [3.843, 3.855, 6.215], [5.822, 3.874, 7.546], [5.784, 5.809, 9.002], [3.845, 5.786, 10.393]]}}, "second_layer": {"material": "Si0.75Ge0.25", "cell": "one special quasirandom structure of 32 atoms", "unstrained_a_by_Vegards_law_A": 5.486, "mean_strain_in_plane_percent": 0.0, "strain_along_growth_axis_percent": -0.18, "mean_tensile_stress_in_plane_GPa": 0.2, "mean_bond_lengths_A": {"Ge–Ge": 2.429, "Si–Ge": 2.39, "Si–Si": 2.358}, "band_gap_eV": {"HSE06": 1.059, "HSE06 with spin–orbit coupling": 1.02}, "HSE06_valleys_above_conduction_edge_eV": {"Δ": [0.03, 0.04, 0.0], "X": [0.12, 0.16, 0.09], "L": [0.78, 0.79, 0.78, 0.79], "Γ": [2.09]}, "splitting_of_top_two_valence_bands_from_its_parents_under_this_strain_eV": 0.0, "small_cells_own_highest_level_above_the_valence_edge_eV": 0.005, "structure_before_relaxing": {"cell_A": [[7.758, 0.0, 0.0], [0.0, 7.758, 0.0], [0.0, 0.0, 10.972]], "symbols": ["Si", "Si", "Si", "Ge", "Ge", "Si", "Si", "Si", "Si", "Si", "Si", "Si", "Ge", "Si", "Ge", "Si", "Si", "Si", "Si", "Si", "Ge", "Si", "Si", "Si", "Si", "Ge", "Ge", "Si", "Si", "Ge", "Si", "Si"], "positions_A": [[0.0, 0.0, 0.686], [1.94, 0.0, 2.057], [1.94, 1.94, 3.429], [0.0, 1.94, 4.8], [0.0, 0.0, 6.172], [1.94, 0.0, 7.543], [1.94, 1.94, 8.915], [0.0, 1.94, 10.286], [0.0, 3.879, 0.686], [1.94, 3.879, 2.057], [1.94, 5.819, 3.429], [0.0, 5.819, 4.8], [0.0, 3.879, 6.172], [1.94, 3.879, 7.543], [1.94, 5.819, 8.915], [0.0, 5.819, 10.286], [3.879, 0.0, 0.686], [5.819, 0.0, 2.057], [5.819, 1.94, 3.429], [3.879, 1.94, 4.8], [3.879, 0.0, 6.172], [5.819, 0.0, 7.543], [5.819, 1.94, 8.915], [3.879, 1.94, 10.286], [3.879, 3.879, 0.686], [5.819, 3.879, 2.057], [5.819, 5.819, 3.429], [3.879, 5.819, 4.8], [3.879, 3.879, 6.172], [5.819, 3.879, 7.543], [5.819, 5.819, 8.915], [3.879, 5.819, 10.286]]}, "structure_after_relaxing": {"cell_A": [[7.758, 0.0, 0.0], [0.0, 7.758, 0.0], [0.0, 0.0, 10.953]], "symbols": ["Si", "Si", "Si", "Ge", "Ge", "Si", "Si", "Si", "Si", "Si", "Si", "Si", "Ge", "Si", "Ge", "Si", "Si", "Si", "Si", "Si", "Ge", "Si", "Si", "Si", "Si", "Ge", "Ge", "Si", "Si", "Ge", "Si", "Si"], "positions_A": [[0.004, 0.008, 0.691], [1.947, -0.003, 2.044], [1.967, 1.939, 3.381], [0.002, 1.931, 4.744], [0.004, -0.018, 6.189], [1.944, 0.024, 7.559], [1.944, 1.939, 8.907], [0.011, 1.937, 10.267], [0.024, 3.873, 0.664], [1.943, 3.882, 2.037], [1.944, 5.82, 3.403], [0.031, 5.826, 4.774], [0.025, 3.896, 6.16], [1.967, 3.855, 7.538], [1.947, 5.819, 8.914], [-0.016, 5.822, 10.293], [3.875, 0.003, 0.685], [5.811, 0.023, 2.03], [5.79, 1.919, 3.407], [3.874, 1.955, 4.767], [3.875, 0.006, 6.167], [5.814, -0.003, 7.576], [5.816, 1.92, 8.933], [3.87, 1.933, 10.272], [3.856, 3.877, 0.659], [5.816, 3.854, 2.023], [5.815, 5.84, 3.431], [3.848, 5.802, 4.793], [3.855, 3.872, 6.14], [5.789, 3.883, 7.554], [5.812, 5.839, 8.94], [3.896, 5.826, 10.298]]}}, "superlattice_before_relaxing": {"cell_A": [[7.758, 0.0, 0.0], [0.0, 7.758, 0.0], [0.0, 0.0, 33.03]], "symbols": ["Ge", "Si", "Si", "Si", "Ge", "Ge", "Si", "Si", "Ge", "Si", "Si", "Si", "Si", "Si", "Si", "Ge", "Ge", "Si", "Ge", "Si", "Si", "Ge", "Ge", "Ge", "Si", "Si", "Si", "Ge", "Si", "Ge", "Ge", "Si", "Ge", "Si", "Si", "Si", "Ge", "Si", "Si", "Si", "Ge", "Si", "Ge", "Si", "Si", "Si", "Si", "Ge", "Si", "Si", "Si", "Ge", "Ge", "Si", "Si", "Si", "Si", "Si", "Si", "Si", "Ge", "Si", "Ge", "Si", "Si", "Si", "Si", "Si", "Ge", "Si", "Si", "Si", "Si", "Ge", "Ge", "Si", "Si", "Ge", "Si", "Si", "Si", "Si", "Si", "Ge", "Si", "Si", "Si", "Si", "Si", "Si", "Si", "Si", "Si", "Ge", "Ge", "Si"], "positions_A": [[0.015, 0.026, 0.717], [1.936, 0.003, 2.131], [1.95, 1.948, 3.464], [0.032, 1.971, 4.826], [0.014, 7.751, 6.171], [1.965, 7.758, 7.629], [1.919, 1.971, 8.988], [0.029, 1.945, 10.372], [0.01, 3.854, 0.723], [1.964, 3.878, 2.105], [1.92, 5.812, 3.443], [0.009, 5.786, 4.804], [0.038, 3.886, 6.194], [1.937, 3.878, 7.6], [1.971, 5.786, 8.982], [0.033, 5.814, 10.364], [3.865, 7.728, 0.724], [5.823, 7.739, 2.1], [5.808, 1.951, 3.471], [3.846, 1.944, 4.853], [3.865, 0.025, 6.196], [5.793, 0.004, 7.576], [5.841, 1.948, 9.009], [3.848, 1.973, 10.4], [3.868, 3.907, 0.729], [5.795, 3.9, 2.075], [5.84, 5.808, 3.448], [3.872, 5.816, 4.832], [3.843, 3.855, 6.215], [5.822, 3.874, 7.546], [5.784, 5.809, 9.002], [3.845, 5.786, 10.393], [0.015, 0.026, 11.785], [1.936, 0.003, 13.198], [1.95, 1.948, 14.532], [0.032, 1.971, 15.893], [0.01, 3.854, 11.791], [1.964, 3.878, 13.173], [1.92, 5.812, 14.511], [0.009, 5.786, 15.872], [3.865, 7.728, 11.792], [5.823, 7.739, 13.167], [5.808, 1.951, 14.538], [3.846, 1.944, 15.921], [3.868, 3.907, 11.796], [5.795, 3.9, 13.142], [5.84, 5.808, 14.516], [3.872, 5.816, 15.899], [0.004, 0.008, 17.292], [1.947, 7.756, 18.645], [1.967, 1.939, 19.982], [0.002, 1.931, 21.346], [0.004, 7.74, 22.791], [1.944, 0.024, 24.161], [1.944, 1.939, 25.509], [0.011, 1.937, 26.869], [0.024, 3.873, 17.266], [1.943, 3.882, 18.638], [1.944, 5.82, 20.005], [0.031, 5.826, 21.376], [0.025, 3.896, 22.762], [1.967, 3.855, 24.139], [1.947, 5.819, 25.515], [7.742, 5.822, 26.895], [3.875, 0.003, 17.287], [5.811, 0.023, 18.632], [5.79, 1.919, 20.008], [3.874, 1.955, 21.368], [3.875, 0.006, 22.769], [5.814, 7.755, 24.177], [5.816, 1.92, 25.534], [3.87, 1.933, 26.874], [3.856, 3.877, 17.261], [5.816, 3.854, 18.624], [5.815, 5.84, 20.032], [3.848, 5.802, 21.395], [3.855, 3.872, 22.741], [5.789, 3.883, 24.156], [5.812, 5.839, 25.542], [3.896, 5.826, 26.899], [0.004, 0.008, 28.245], [1.947, 7.756, 29.598], [1.967, 1.939, 30.935], [0.002, 1.931, 32.298], [0.024, 3.873, 28.218], [1.943, 3.882, 29.591], [1.944, 5.82, 30.957], [0.031, 5.826, 32.328], [3.875, 0.003, 28.239], [5.811, 0.023, 29.584], [5.79, 1.919, 30.961], [3.874, 1.955, 32.321], [3.856, 3.877, 28.213], [5.816, 3.854, 29.577], [5.815, 5.84, 30.985], [3.848, 5.802, 32.347]]}, "superlattice_after_relaxing": {"cell_A": [[7.758, 0.0, 0.0], [0.0, 7.758, 0.0], [0.0, 0.0, 33.03]], "symbols": ["Ge", "Si", "Si", "Si", "Ge", "Ge", "Si", "Si", "Ge", "Si", "Si", "Si", "Si", "Si", "Si", "Ge", "Ge", "Si", "Ge", "Si", "Si", "Ge", "Ge", "Ge", "Si", "Si", "Si", "Ge", "Si", "Ge", "Ge", "Si", "Ge", "Si", "Si", "Si", "Ge", "Si", "Si", "Si", "Ge", "Si", "Ge", "Si", "Si", "Si", "Si", "Ge", "Si", "Si", "Si", "Ge", "Ge", "Si", "Si", "Si", "Si", "Si", "Si", "Si", "Ge", "Si", "Ge", "Si", "Si", "Si", "Si", "Si", "Ge", "Si", "Si", "Si", "Si", "Ge", "Ge", "Si", "Si", "Ge", "Si", "Si", "Si", "Si", "Si", "Ge", "Si", "Si", "Si", "Si", "Si", "Si", "Si", "Si", "Si", "Ge", "Ge", "Si"], "positions_A": [[0.013, -0.023, 0.724], [1.942, 0.004, 2.123], [1.946, 1.95, 3.451], [0.033, 1.973, 4.818], [0.014, 7.748, 6.161], [1.965, 7.759, 7.624], [1.919, 1.973, 8.987], [0.031, 1.947, 10.373], [0.007, 3.9, 0.71], [1.971, 3.874, 2.08], [1.932, 5.807, 3.428], [0.011, 5.782, 4.784], [0.038, 3.887, 6.185], [1.936, 3.878, 7.594], [1.972, 5.784, 8.98], [0.033, 5.814, 10.364], [3.869, 7.757, 0.71], [5.819, 7.733, 2.099], [5.813, 1.953, 3.457], [3.846, 1.946, 4.838], [3.863, 0.028, 6.188], [5.792, 0.005, 7.571], [5.841, 1.95, 9.009], [3.848, 1.977, 10.405], [3.872, 3.879, 0.683], [5.788, 3.903, 2.058], [5.827, 5.803, 3.443], [3.869, 5.813, 4.834], [3.842, 3.851, 6.211], [5.823, 3.874, 7.541], [5.782, 5.808, 9.0], [3.844, 5.782, 10.397], [0.016, 0.028, 11.783], [1.935, 0.002, 13.199], [1.947, 1.937, 14.543], [0.031, 1.938, 15.912], [0.012, 3.854, 11.797], [1.956, 3.879, 13.195], [1.909, 5.824, 14.528], [0.002, 5.822, 15.907], [3.864, 7.727, 11.792], [5.824, 7.739, 13.163], [5.81, 1.941, 14.545], [3.847, 1.935, 15.927], [3.866, 3.909, 11.816], [5.801, 3.901, 13.158], [5.849, 5.819, 14.519], [3.878, 5.826, 15.889], [0.005, 0.003, 17.272], [1.943, 7.753, 18.637], [1.964, 1.938, 19.977], [0.001, 1.931, 21.343], [0.002, 7.74, 22.793], [1.945, 0.024, 24.163], [1.945, 1.939, 25.513], [0.011, 1.936, 26.874], [0.032, 3.879, 17.249], [1.939, 3.886, 18.639], [1.943, 5.822, 20.004], [0.03, 5.828, 21.373], [0.024, 3.898, 22.762], [1.969, 3.854, 24.14], [1.948, 5.819, 25.519], [7.743, 5.823, 26.903], [3.873, 0.016, 17.284], [5.814, 0.022, 18.618], [5.793, 1.92, 19.995], [3.876, 1.955, 21.359], [3.877, 0.008, 22.767], [5.813, 7.756, 24.182], [5.815, 1.919, 25.541], [3.87, 1.932, 26.88], [3.846, 3.866, 17.262], [5.818, 3.856, 18.607], [5.815, 5.841, 20.023], [3.848, 5.803, 21.391], [3.855, 3.871, 22.738], [5.787, 3.883, 24.16], [5.812, 5.84, 25.549], [3.896, 5.827, 26.908], [0.005, 0.009, 28.253], [1.947, 7.757, 29.611], [1.97, 1.943, 30.95], [0.004, 1.934, 32.314], [0.024, 3.871, 28.226], [1.945, 3.88, 29.597], [1.944, 5.815, 30.964], [0.034, 5.822, 32.338], [3.874, 0.004, 28.249], [5.812, 0.025, 29.592], [5.788, 1.916, 30.976], [3.874, 1.955, 32.343], [3.856, 3.876, 28.22], [5.815, 3.851, 29.587], [5.817, 5.842, 30.993], [3.847, 5.801, 32.354]]}, "run_times": ["r²SCAN+rVV10 relaxation of a strained layer in VASP, 2 runs (32 atoms): 458 to 1,095 s each on 16 vCPUs (AMD EPYC, Intel Xeon).", "r²SCAN and HSE06 levels of a strained layer in VASP, 2 runs (32 atoms): 1,542 to 1,633 s each on 16 vCPUs (AMD EPYC).", "r²SCAN levels of a strained layer, without and with spin–orbit coupling, in VASP, 2 runs (32 atoms): 342 to 369 s each on 16 vCPUs (AMD EPYC, Intel Xeon).", "r²SCAN relaxation of the superlattice in VASP (96 atoms): 935 s on 60 vCPUs (Intel Xeon)."]}